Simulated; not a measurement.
{"formula": "Rb3SeF", "space_group": "Pm-3m", "property": "refractive index and optical absorption", "method": {"name": "r²SCAN+rVV10 by independent particles, moved to HSE06's gap, without excitons, local fields, phonons or spin–orbit coupling", "program": "dft", "known_error": "In our tests on 54 crystals with direct gaps over 1.2 eV, it missed the refractive index measured below the gap by 3% on average, while Abbe numbers were about a quarter too high, and absorption near the edge was often only half the measured."}, "notes": ["The onsets share the error of HSE06's gap. In our tests on 150 semiconductors to which it gave 1 to 4 eV, HSE06 missed the measured gap by 0.3 eV on average, and was up to about 1 eV too narrow in ionic ones.", "The remaining notes are on the crystal's structure and ground state.", "The gap in r²SCAN+rVV10 is typically 20 to 30% too narrow, by our tests."], "caution": "Some of these results are doubtful; see the notes after them.", "structure": {"cell": {"a": 5.325}, "sites": [["Rb", "3c", 0, 0.5, 0.5], ["Se", "1a", 0, 0, 0], ["F", "1b", 0.5, 0.5, 0.5]], "relaxed_in": "r²SCAN+rVV10", "starting_structure": "a calculated one from the Alexandria database"}, "values": {"refractive_index_at_long_wavelengths": 1.84, "electronic_permittivity": 3.38, "refractive_index_at_589_nm": 1.92, "abbe_number": 12, "onset_of_direct_absorption_at_1_per_μm_eV": 3.05, "onset_above_band_gap_eV": 0.02, "onset_of_direct_absorption_at_10_per_μm_eV": 4.07, "direct_absorption_at_589_nm_per_μm": 0, "efficiency_of_an_ideal_solar_cell_0.5_μm_thick_by_direct_absorption_percent": 3.9}, "ground_state": {"method": "r²SCAN+rVV10", "program": "dft", "energy_above_hull_meV_per_atom": 0, "magnetic_order": "none"}, "notes_on_the_results": {"notes": ["Every transition is moved up by 0.38 eV, which makes the least direct gap 3.03 eV, as in HSE06. That is also its band gap.", "The transition across r²SCAN+rVV10's least direct gap, at Γ, is allowed: its Kane energy 2|p|²/m is 5.39 eV, as a mean over polarisations. That is summed over the 3 transitions within about 0.03 eV of the lowest.", "Up to 10 eV, the mean ε₂, smoothed by 0.1 eV, has peaks of 6.2 at 5.5 eV and 1.7 at 9.6 eV.", "Sunlight (AM1.5G) offers 1.7 mA/cm² above the band gap of 3.03 eV, of which a film 500 nm thick on a mirror, with no reflection at its front, absorbs 1.6. With only the radiative loss of a perfect absorber with that gap, a film's efficiency would be 3.9%.", "Spin–orbit coupling, which is left out, narrows the least direct gap by 0.12 eV, and may move the onsets by as much."]}, "run_times": {"this_property": ["HSE06 single point with band energies (5 atoms, 54 k-points, bands at 3 k-points): 9 s on 16 vCPUs (AMD EPYC).", "r²SCAN+rVV10 single point with independent-particle optics (5 atoms, 108 k-points, 53 bands, k·p interpolation between the k-points): 11 s on 4 vCPUs (Intel Xeon).", "r²SCAN+rVV10 single point with independent-particle optics (5 atoms, 108 k-points, 1 k-point for the optics, 12 empty bands): 5 s on 4 vCPUs (Intel Xeon).", "Together these used 3.5 vCPU-minutes."]}}